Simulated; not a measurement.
{"property": "hyperfine couplings of a paramagnetic defect, as ESR and ENDOR would see them", "host": "silicon", "formula": "Si", "defect": "an interstitial F next to an interstitial O", "symbol": "F_i–O_i", "charge": 0, "spin_S": "1/2", "method": "Every coupling is calculated by DFT, and not measured, in the plane-wave PAW program VASP 6.6.1 (a patched build), with the tensors as in Szász, Hornos, Marsman and Gali (Phys. Rev. B 88, 075202). Each is under its method's name: the screened hybrid HSE06; DD-PBE0, an unscreened hybrid with a share of 1/ε∞ = 0.089 of exact exchange (with ε∞ from HSE06 in our DFT code); the meta-GGA r²SCAN; or the GGA PBEsol. With less exact exchange a trapped carrier tends to spread further. The cell has 216 sites, on r²SCAN's lattice from our DFT code, with the Γ point alone, a cutoff of 400 eV and the PAW files F, O and Si_GW. The starting structure and the spin came from an earlier search over sites, shapes and spins, in r²SCAN and HSE06 in our DFT code. HSE06 relaxed it at that spin, aiming at forces under 0.05 eV/Å. Each method was then made self-consistent at that one structure and spin, from HSE06's orbitals. To show the one k-point's error, which is probably smaller in the hybrids, PBEsol was also run on a 2×2×2 Monkhorst–Pack mesh. The contact term includes VASP's perturbative term for the core's polarisation at F and O, which VASP finds with a GGA's potential in every method. It leaves out the frozen core's polarisation at Si. The calculation is scalar-relativistic, with no spin–orbit coupling, and so has no g shift and no orbital term. It has no vibrations either. Nuclear spins, moments and abundances are from EasySpin's table, after Stone (IAEA INDC(NDS)-0658 and 0650).", "lab_check": "For nuclei other than transition-metal guests' own, the method passed its check against 73 measured couplings of 45 centres: HSE06's median error in a coupling's size was 7%, with 65 within 30%. DD-PBE0's was 7%, r²SCAN's 10% and PBEsol's 19%. HSE06's median error in 16 measured quadrupole couplings' sizes was 8%, and 58 of 71 centres had the point group of their source's model. Signs weren't checked, and many of the measured values were read from abstracts or from others' tables. Another 8 measured centres have no finished calculation.", "known_error": "In tests in HSE06 on a few centres, the largest coupling of the atom with the most spin changed by up to 7% in a cell twice as large (5 centres, in SiC, AlN, Si₃N₄ and HfO₂), by up to 3% with a higher cutoff and finer grids (9 centres), and by under 1% when relaxed further (10). In the first two of those tests, weaker couplings changed by up to 11% and 6%. All of those were at the Γ point. For five more centres in smaller cells of InGaZnO₄, In₂O₃ and ZnO, three of them at a mean-value point, the higher cutoff and finer grids changed none by over 4%. In narrower gaps the spin reaches further, and the errors are larger: for Se⁺ in Si, in PBEsol, 512 sites on a mesh changed the nearest Si's coupling by about 20%, and a weaker one by over a factor of two. Each PAW file was tested on a few small radicals or free ions, against all-electron X2C in PySCF in the same functional, with the coupling's operator by our own code. Each isotope below has VASP's error in a for the worst test with s-like spin, and for the worst with pure p or d spin, whose a comes from polarisation alone, where there was such a test. Those errors are percentages of the all-electron HSE06 value, and a positive one lies on the side away from zero. With p or d spin, much of r²SCAN's and PBEsol's difference from HSE06 in a is this error in the core's treatment, so b and the atoms' spins compare the functionals more fairly. The field gradients weren't tested in that way. Quadrupole couplings of B, Zn, Ga, Ge and In may be somewhat off. Searching 61 defects again, with three times the random moves, found a lower state at 7 of their 183 stable charges (4%).", "definitions": "Couplings are for H = S·A·I, with the state's whole spin S, and include the sign of the isotope's magnetic moment. The isotropic part a is the contact term. The axial part b is half of the dipolar principal value of largest size, so an axial tensor has a + 2b along its axis and a − b across it. At g = 2, 28.0 MHz splits a line by 1 mT. Vzz is the electric field gradient's principal value of largest size, and η is |Vxx − Vyy|/|Vzz|. In the methods other than HSE06, b and Vzz are from the principal values whose axes lie nearest to HSE06's. An atom's spin is the net spin, in electrons, of all the space that is nearer to it than to any other atom, so a vacancy's is shared among its neighbours. The parts by angular momentum are those within its PAW sphere, which misses much of a diffuse orbital and can take in some of a neighbour's. Places are in Å from the defect's middle. They and the axes are in the Cartesian frame of the primitive cell below. A small v is a vacancy.", "notes": ["In the search this charge was never the lowest, at any Fermi level in the gap, so it would be seen only out of equilibrium, as after light or irradiation."], "structure_in_HSE06": {"in_words": "One O lies between the sites, with 2 Si at 1.61 to 1.65 Å. One F lies between the sites, with 1 Si at 1.63 Å. Those two atoms are 2.50 Å apart. Of the host's other atoms, these have drawn apart: Si–Si from 2.36 to 3.64 Å.", "atoms_as_element_x_y_z_spin": ["O 0.78 -0.77 -0.60 0.01", "F -0.78 0.77 0.60 0.03", "Si 0.36 -0.35 0.91 0.00", "Si 1.86 -1.85 -1.25 0.00", "Si -1.55 1.56 -1.54 0.38", "Si -2.52 2.54 0.34 0.03", "Si -1.03 -1.88 1.92 0.00", "Si 1.89 1.04 1.92 0.00", "Si 0.39 -3.18 -2.47 0.00", "Si 3.19 -0.38 -2.47 0.00", "Si -3.72 1.01 1.70 0.01", "Si -1.00 3.73 1.70 0.01", "Si -2.38 -0.36 3.11 0.00", "Si 0.37 2.39 3.11 0.00"]}, "spin_on_all_atoms_by_element": {"HSE06": {"F": 0.03, "O": 0.01, "Si": 0.96}, "DD-PBE0": {"F": 0.03, "O": 0.01, "Si": 0.97}, "r²SCAN": {"F": 0.03, "O": 0.01, "Si": 0.96}, "PBEsol": {"F": 0.02, "O": 0.01, "Si": 0.97}, "PBEsol on the mesh": {"F": 0.03, "O": 0.01, "Si": 0.97}}, "isotopes": {"¹⁹F": {"I": "1/2", "γ/2π_MHz/T": 40.078, "natural_abundance_percent": 100.0, "tests_on_radicals": {"with s-like spin": {"all_electron_a_in_HSE06_MHz": 999, "VASP's_error_percent": {"HSE06": -1, "r²SCAN": 7, "PBEsol": 0}}, "with pure p spin": {"all_electron_a_in_HSE06_MHz": 153, "VASP's_error_percent": {"HSE06": 32, "r²SCAN": 205, "PBEsol": 59}}, "VASP's_error_in_b_in_HSE06_percent": 1}}, "¹⁷O": {"I": "5/2", "γ/2π_MHz/T": -5.774, "Q_barn": -0.0256, "natural_abundance_percent": 0.038, "tests_on_radicals": {"with s-like spin": {"all_electron_a_in_HSE06_MHz": -275, "VASP's_error_percent": {"HSE06": 3, "r²SCAN": 15, "PBEsol": 6}}, "with pure p spin": {"all_electron_a_in_HSE06_MHz": -58.8, "VASP's_error_percent": {"HSE06": 5, "r²SCAN": 69, "PBEsol": 19}}, "VASP's_error_in_b_in_HSE06_percent": 2}}, "²⁹Si": {"I": "1/2", "γ/2π_MHz/T": -8.465, "natural_abundance_percent": 4.6832, "tests_on_radicals": {"with s-like spin": {"all_electron_a_in_HSE06_MHz": -416, "VASP's_error_percent": {"HSE06": 1, "r²SCAN": -5, "PBEsol": 2}}, "with pure p spin": {"all_electron_a_in_HSE06_MHz": -145, "VASP's_error_percent": {"HSE06": 3, "r²SCAN": -15, "PBEsol": 8}}, "VASP's_error_in_b_in_HSE06_percent": -1}}}, "about_the_shells": "No symmetry was imposed on the runs. The approximate point group has those of the crystal's operations that keep the nearby atoms within 0.07 Å (0.2 Å in a flexible network, if its bonds match), and the main spins and their couplings within 15%, in HSE06 or on a mesh if one was run. Spins and tensors are averaged over it, since the supercell and its k-point often have less symmetry than the defect. Where they split like nuclei by more than that, the group found is too low. A shell is the nuclei of one element that lie about as far from the defect's middle and whose principal values match within about 5% of the largest, by symmetry or by chance. Its values are their mean, and its place, neighbours and axis are those of one of them. Only the defect's own atoms, those with the most spin and the most strongly coupled are given, and none that lies nearly as close to the defect's image in the next cell. The values are for one frozen structure, whose spin can be gathered on fewer atoms than ESR finds. A real centre that hops or tunnels between like distortions shows their average, and one on another of the host's sites may differ.", "approximate_point_group": "Cs", "shells": [{"nucleus": "¹⁹F", "count": 1, "role": "the defect's own", "place_Å": "-0.78 0.77 0.60", "from_the_nearest_atom_with_the_most_spin_Å": 2.4, "neighbours": "1 Si at 1.63 Å", "spin_on_each_atom": {"HSE06": 0.032, "DD-PBE0": 0.029, "r²SCAN": 0.03, "PBEsol": 0.024, "PBEsol on the mesh": 0.027}, "spin_in_its_sphere_in_HSE06": {"s": 0.003, "p": 0.013}, "isotropic_a_MHz": {"HSE06": 260, "r²SCAN": 250, "PBEsol": 163, "PBEsol on the mesh": 220}, "core's_part_of_a_in_HSE06_MHz": -16.7, "axial_b_MHz": {"HSE06": 30.7, "DD-PBE0": 29.3, "r²SCAN": 30.5, "PBEsol": 26.5, "PBEsol on the mesh": 25.7}, "principal_values_in_HSE06_MHz": [321, 230, 229], "axis_of_b_in_HSE06": "0.32 -0.32 0.89"}, {"nucleus": "¹⁷O", "count": 1, "role": "the defect's own", "place_Å": "0.78 -0.77 -0.60", "from_the_nearest_atom_with_the_most_spin_Å": 3.42, "neighbours": "2 Si at 1.61 to 1.65 Å", "spin_on_each_atom": {"HSE06": 0.006, "DD-PBE0": 0.006, "r²SCAN": 0.006, "PBEsol": 0.005, "PBEsol on the mesh": 0.006}, "spin_in_its_sphere_in_HSE06": {"p": 0.002}, "isotropic_a_MHz": {"HSE06": -2.9, "DD-PBE0": -2.45, "r²SCAN": -3.04, "PBEsol": -1.86, "PBEsol on the mesh": -3.14}, "core's_part_of_a_in_HSE06_MHz": 0.29, "axial_b_MHz": {"HSE06": -0.45, "DD-PBE0": -0.41, "r²SCAN": -0.46, "PBEsol": -0.36, "PBEsol on the mesh": -0.47}, "principal_values_in_HSE06_MHz": [-3.81, -2.51, -2.4], "axis_of_b_in_HSE06": "0.44 -0.44 0.78", "quadrupole_coupling_eQVzz/h_MHz": {"HSE06": -4.33, "DD-PBE0": -4.2, "r²SCAN": -4.08, "PBEsol": -4.0, "PBEsol on the mesh": -4.04}, "η_in_HSE06": 0.72}, {"nucleus": "²⁹Si", "count": 1, "role": "the one with the most spin in HSE06", "place_Å": "-1.55 1.56 -1.54", "neighbours": "3 Si at 2.31 to 2.33 Å and 1 F at 2.40 Å", "spin_on_each_atom": {"HSE06": 0.383, "DD-PBE0": 0.334, "r²SCAN": 0.365, "PBEsol": 0.26, "PBEsol on the mesh": 0.302}, "spin_in_its_sphere_in_HSE06": {"s": 0.017, "p": 0.134, "d": 0.003}, "isotropic_a_MHz": {"HSE06": -132, "DD-PBE0": -112, "r²SCAN": -163, "PBEsol": -98.1, "PBEsol on the mesh": -110}, "axial_b_MHz": {"HSE06": -44.5, "DD-PBE0": -39.0, "r²SCAN": -42.9, "PBEsol": -30.1, "PBEsol on the mesh": -35.8}, "principal_values_in_HSE06_MHz": [-222, -88.0, -87.9], "axis_of_b_in_HSE06": "0.50 -0.50 0.71"}, {"nucleus": "²⁹Si", "count": 2, "place_Å": "-5.09 -0.36 -5.11", "from_the_nearest_atom_with_the_most_spin_Å": 5.39, "neighbours": "4 Si at 2.34 to 2.36 Å", "spin_on_each_atom": {"HSE06": 0.03, "DD-PBE0": 0.028, "r²SCAN": 0.031, "PBEsol": 0.026, "PBEsol on the mesh": 0.028}, "spin_in_its_sphere_in_HSE06": {"s": 0.006, "p": 0.01}, "isotropic_a_MHz": {"HSE06": -53.7, "DD-PBE0": -51.7, "r²SCAN": -54.5, "PBEsol": -49.1, "PBEsol on the mesh": -52.2}, "axial_b_MHz": {"HSE06": -3.18, "DD-PBE0": -2.94, "r²SCAN": -3.18, "PBEsol": -2.55, "PBEsol on the mesh": -2.81}, "principal_values_in_HSE06_MHz": [-60.1, -50.6, -50.5], "axis_of_b_in_HSE06": "0.58 0.54 0.60"}, {"nucleus": "²⁹Si", "count": 1, "place_Å": "-2.52 2.54 0.34", "from_the_nearest_atom_with_the_most_spin_Å": 2.33, "neighbours": "4 Si at 2.31 to 2.37 Å and 1 F at 2.49 Å", "spin_on_each_atom": {"HSE06": 0.027, "DD-PBE0": 0.027, "r²SCAN": 0.027, "PBEsol": 0.026, "PBEsol on the mesh": 0.026}, "spin_in_its_sphere_in_HSE06": {"s": 0.006, "p": 0.005, "d": 0.002}, "isotropic_a_MHz": {"HSE06": -51.8, "DD-PBE0": -49.7, "r²SCAN": -52.8, "PBEsol": -42.9, "PBEsol on the mesh": -40.5}, "axial_b_MHz": {"HSE06": -2.06, "DD-PBE0": -2.09, "r²SCAN": -1.98, "PBEsol": -2.07, "PBEsol on the mesh": -1.91}, "principal_values_in_HSE06_MHz": [-55.9, -49.9, -49.5], "axis_of_b_in_HSE06": "-0.45 0.45 0.77"}, {"nucleus": "²⁹Si", "count": 2, "place_Å": "-0.98 3.74 -3.75", "from_the_nearest_atom_with_the_most_spin_Å": 3.16, "neighbours": "4 Si at 2.35 to 2.37 Å", "spin_on_each_atom": {"HSE06": 0.029, "DD-PBE0": 0.028, "r²SCAN": 0.025, "PBEsol": 0.026, "PBEsol on the mesh": 0.029}, "spin_in_its_sphere_in_HSE06": {"s": 0.004, "p": -0.004, "d": 0.005}, "isotropic_a_MHz": {"HSE06": -39.0, "DD-PBE0": -35.8, "r²SCAN": -38.3, "PBEsol": -31.0, "PBEsol on the mesh": -34.6}, "axial_b_MHz": {"HSE06": 1.52, "DD-PBE0": 1.12, "r²SCAN": 1.85, "PBEsol": 0.58, "PBEsol on the mesh": 0.57}, "principal_values_in_HSE06_MHz": [-40.9, -40.2, -36.0], "axis_of_b_in_HSE06": "0.37 0.67 -0.64"}, {"nucleus": "²⁹Si", "count": 2, "place_Å": "0.42 2.40 -2.42", "from_the_nearest_atom_with_the_most_spin_Å": 2.31, "neighbours": "4 Si at 2.31 to 2.36 Å", "spin_on_each_atom": {"HSE06": 0.025, "DD-PBE0": 0.025, "r²SCAN": 0.023, "PBEsol": 0.024, "PBEsol on the mesh": 0.027}, "spin_in_its_sphere_in_HSE06": {"s": 0.004, "p": -0.003, "d": 0.004}, "isotropic_a_MHz": {"HSE06": -38.5, "DD-PBE0": -39.4, "r²SCAN": -39.8, "PBEsol": -37.1, "PBEsol on the mesh": -30.8}, "axial_b_MHz": {"HSE06": -0.36, "DD-PBE0": -0.38, "r²SCAN": -0.31, "PBEsol": -0.51, "PBEsol on the mesh": -0.71}, "principal_values_in_HSE06_MHz": [-39.2, -38.4, -37.8], "axis_of_b_in_HSE06": "0.83 -0.52 0.20"}, {"nucleus": "²⁹Si", "count": 1, "place_Å": "-5.16 5.17 0.36", "from_the_nearest_atom_with_the_most_spin_Å": 5.45, "neighbours": "4 Si at 2.33 to 2.36 Å", "spin_on_each_atom": {"HSE06": 0.009, "DD-PBE0": 0.009, "r²SCAN": 0.009, "PBEsol": 0.007, "PBEsol on the mesh": 0.009}, "spin_in_its_sphere_in_HSE06": {"s": 0.002, "p": 0.003}, "isotropic_a_MHz": {"HSE06": -20.7, "DD-PBE0": -21.3, "r²SCAN": -20.6, "PBEsol": -22.4, "PBEsol on the mesh": -19.4}, "axial_b_MHz": {"HSE06": -0.88, "DD-PBE0": -0.73, "r²SCAN": -0.84, "PBEsol": -0.48, "PBEsol on the mesh": -0.9}, "principal_values_in_HSE06_MHz": [-22.4, -19.8, -19.7], "axis_of_b_in_HSE06": "0.60 -0.60 -0.53"}], "agreement_between_methods": {"about": "Each is against HSE06. The overlap is 1 − Σ|s − s′|/Σ(|s| + |s′|) over all atoms, and is 1 where their spins are the same. The counts and the mean are over the shells above that have a principal value of 5 MHz or more in HSE06, and the mean is of the changes' sizes, in the principal value whose axis lies nearest to that of HSE06's largest.", "DD-PBE0": {"overlap_of_the_atoms'_spins": 0.94, "shells_with_the_same_sign_of_a": "7 of 7", "same_strongest_shell": true, "mean_change_in_the_largest_principal_value_percent": 7}, "r²SCAN": {"overlap_of_the_atoms'_spins": 0.96, "shells_with_the_same_sign_of_a": "7 of 7", "same_strongest_shell": true, "mean_change_in_the_largest_principal_value_percent": 3}, "PBEsol": {"overlap_of_the_atoms'_spins": 0.85, "shells_with_the_same_sign_of_a": "7 of 7", "same_strongest_shell": true, "mean_change_in_the_largest_principal_value_percent": 17}}, "host_crystal": {"space_group": "Fd-3m", "primitive_cell_Å": ["0.0000 2.7221 -2.7221", "-2.7221 -2.7221 0.0000", "0.0000 2.7221 2.7221"], "supercell_matrix": [[-3, -6, -3], [-3, 0, 3], [-3, 0, -3]], "nearest_image_Å": 16.3}, "run_times": ["a rough start in PBEsol or PBEsol+U, an HSE06 relaxation, and the couplings in HSE06 and then in the three other methods, and in PBEsol on a mesh, in VASP (218 atoms): 8,060 s on 32 vCPUs (AMD EPYC)."]}